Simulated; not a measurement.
{"formula": "La2Si2O7", "space_group": "C2/m", "property": "orbital make-up of the electronic states", "method": {"name": "r²SCAN, with Löwdin's projections of the states", "program": "our DFT code", "known_error": "In our tests on 61 crystals, our DFT code and VASP agreed within 0.05 eV on a centre and 1 point on a share nine times in ten, but another choice of orbitals often changes a share by 10 to 60% of itself, and typically moves a centre by 0.1 eV, or by 0.3 for an early metal's d and 0.7 for a metal's p."}, "notes": ["Our DFT code projects the states on free atoms' orbitals, made orthogonal by Löwdin's method, and our own script averages over energy, so counts and shares are approximate.", "A shell's centre is the mean energy of the middle 80% of its filled states, over all its element's atoms, and its marks are the means around their 10% and 90% points. Its count includes its share of the bonds, so a formally empty shell has one too.", "What a shell has below the lowest energy that is counted, as in the 2s bands of N, O and F, is left out, so its count can be short.", "Energies are from the valence-band top, and states are counted down to −12 eV. A shell may have gaps between its marks, so its centre is a mean and needn't be a level. Weight in a distant band can pull a mark far out, and the centre too.", "The shares of the highest filled and the lowest empty state are means over any states that are degenerate with them. Those within 0.3 eV can differ, since a flatter band nearby can outweigh that state.", "The d shell of La is wide enough to take in part of the neighbours' states, so its weight in the filled states can be too high.", "The f shell of La is empty in the free atom, so its count is mixed in from other states, and its weight in the filled states depends much on the projection.", "r²SCAN puts the empty f levels of La too low, so their share of the lowest empty states can be too high.", "The remaining notes are on the crystal's structure and ground state.", "The gap in r²SCAN is typically 20 to 30% too narrow, by our tests."], "caution": "Some of these results are doubtful; see the notes after them.", "values": {"filled_shells": {"La 5d": {"electrons_per_atom": 1.1, "centre_eV": -2.49, "lower_mark_eV": -4.4, "upper_mark_eV": -0.7}, "La 4f": {"electrons_per_atom": 0.2, "centre_eV": -1.45, "lower_mark_eV": -3.8, "upper_mark_eV": -0.3}, "Si 3p": {"electrons_per_atom": 0.9, "centre_eV": -3.62, "lower_mark_eV": -5.8, "upper_mark_eV": -1.9}, "O 2p": {"electrons_per_atom": 5.0, "centre_eV": -1.98, "lower_mark_eV": -4.6, "upper_mark_eV": -0.3}}, "shares_within_0.3_eV_of_the_valence_band_top_percent": {"O 2p": 94, "La 5d": 2, "La 4f": 2, "the rest": 2}, "shares_within_0.3_eV_of_the_conduction_band_bottom_percent": {"La 5d": 25, "La 4f": 23, "O 2p": 4, "Si 3p": 3, "the rest": 45}, "shares_of_the_highest_filled_state_percent": {"O 2p": 95, "La 4f": 2, "La 5d": 1, "the rest": 1}, "shares_of_the_lowest_empty_state_percent": {"La 5d": 18, "La 4f": 15, "Si 3p": 4, "O 2p": 3, "the rest": 61}}, "structure": {"cell": {"a": 7.269, "b": 9.497, "c": 4.771, "beta": 100.81}, "sites": [["La", "4g", 0, 0.3029, 0], ["Si", "4i", 0.2116, 0, 0.4194], ["O", "2c", 0, 0, 0.5], ["O", "4i", 0.3647, 0, 0.7146], ["O", "8j", 0.2344, 0.1415, 0.2347]], "relaxed_in": "r²SCAN", "starting_structure": "a calculated one from the Alexandria database"}, "ground_state": {"method": "r²SCAN", "program": "our DFT code", "energy_above_hull_meV_per_atom": 62, "magnetic_order": "none"}, "notes_on_the_results": {"notes": ["The rest of the states lies in shells that aren't named, such as most elements' outer s, or in no orbital, as between the atoms. At the conduction-band bottom it is so large that the named shells are a poor description. Most metals' empty p shells aren't projected on, so their neighbours' counts and shares take in part of that weight.", "The remaining notes are on the crystal's structure and ground state.", "The crystal lies 62 meV per atom above another structure of this formula, in space group P4_1."]}, "run_times": {"this_property": ["Our DFT code, r²SCAN single point with density of states (11 atoms, 150 k-points, 1,200-point k-mesh for the density of states): 16 s on 16 vCPUs (AMD EPYC)."]}}